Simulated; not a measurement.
{"material": "Pb on ZnO(0001)", "family": "contacts to zinc oxide and gallium oxide", "design": {"semiconductor": "ZnO", "face": "(0001)", "contact": "Pb"}, "name": "Pb on ZnO(0001)", "semiconductor": "ZnO", "semiconductor_face": "(0001)", "contact": "Pb", "contact_structure": "fcc", "contact_space_group": "Fm-3m", "spin": "none, so any magnetic order is left out", "terminating_element": null, "segregated_element": null, "method": "Periodic cells of alternating semiconductor and contact, each with two interfaces and its own orientation of the contact, which takes the strain. The learned potential PET-MAD chose each cell's endings and arrangement. Our DFT code then relaxed all but the semiconductor's middle in r²SCAN (PAW, 480 eV). A barrier joins r²SCAN's Fermi level to the bulk's HSE06 band edges through the electrostatic potential in that middle, with spin–orbit coupling in the valence edge. It is the named face's, and the interface energy is the mean of that face's and the opposite one's. The interface energy is against the bulk semiconductor and the strained contact, whose strain energy is the learned potential's, at the chemical potentials given, which are in the middle of any range that is left free, and against the pure element for any added atoms. That with no reservoir has each cell at the potentials that favour it least, of those that the two crystals allow. A relaxation has settled once its forces are under 0.12 eV/Å and the next step promises under 0.03 eV, or once they are under 0.35 eV/Å and two steps have gained under 0.03 eV.", "check_against_measurements": {"summary": "This method failed its comparison with measurements on such contacts. Against published electron barriers of 28 contacts on ZnO and β-Ga₂O₃, it was 0.57 eV off (root mean square), and 0.28 eV too low on average. The difference between two contacts was 0.75 eV off, which is worse than the 0.25 eV of predicting none, as it makes barriers vary with the metal far more than measured ones do. Compounds and interface energies are unchecked. That comparison came before the search was made to favour stoichiometric faces, and a rerun of most of its cases was still worse than predicting none. The calculated gaps of ZnO and β-Ga₂O₃ are only 2.50 and 4.19 eV, against a measured 3.35 (as quoted in Allen's thesis, University of Canterbury, 2008) and 4.88 (as quoted by Mock et al., Physical Review B 96, 245205, 2017), so hole barriers are probably too low. So these values are this method's, and aren't known to be a real contact's.", "properties": {}}, "notes": ["with one cell, the barrier is that of the arrangement found, and another search could give a different one", "on this polar face the barrier is rough, as the potential's slope in the semiconductor's middle is followed in a straight line to the face", "every interface is clean and at 0 K; the search lets the outer 3 to 4 Å of each crystal mix, which for a reactive metal can take up most or all of the contact, as that may be only 11 Å thick", "the search is short and can miss the lowest arrangement, and the barriers have no image lowering or band bending", "the k-mesh is shifted to leave out the zone's centre, so states at a band's very edge aren't sampled; a negative barrier means that the Fermi level lies in the band, and its size is rough", "VASP supplied the band edges' small steps from the k-mesh to the true extrema, and the spin–orbit shift", "in choosing the cells, any more or less O than a stoichiometric face has was priced at whichever end of the semiconductor's range of chemical potentials favours it least", "the search could add or remove outer atoms, so the element that meets the contact needn't be the one that usually ends this face"], "caution": "Some of these results are doubtful; see the notes after them.", "electron_barrier_eV": -0.3, "hole_barrier_eV": 2.8, "hse06_band_gap_eV": 2.5, "interface_energy_J_per_m2": 0.86, "interface_energy_with_no_reservoir_J_per_m2": 0.86, "values_are": "means over the cells", "cells_without_a_result": 0, "barrier_standard_error_eV": 0.27, "barrier_standard_error_is": "from the 0.27 eV by which such a contact's cells usually scatter", "chemical_potentials_against_the_elements_eV": {"Zn": -1.64, "O": -1.64, "Pb": 0.0}, "cells": [{"contact_face": "(111)", "contact_strains_percent": [5.9, 5.9], "area_angstrom2": 36.3, "formula": "O36Pb19Zn36", "electron_barrier_eV": -0.3, "hole_barrier_eV": 2.8, "interface_energy_J_per_m2": 0.86, "rough_electron_barrier_at_the_opposite_face_eV": 0.28, "k_mesh": [6, 6, 1], "largest_force_eV_per_angstrom": 0.082, "relaxation_settled": true, "thickest_mixed_layer_angstrom": 0.0, "contact_atoms": 19, "contact_atoms_over_3.6_angstrom_from_the_semiconductors": 12, "structure_from_the_learned_potential": {"lattice_angstrom": [[6.478, 0.0, 0.0], [-3.239, 5.61, 0.0], [0.436, 0.018, 40.474]], "species": ["Pb", "Pb", "Pb", "Pb", "Pb", "Pb", "Pb", "O", "O", "O", "O", "Zn", "Zn", "Zn", "Zn", "O", "O", "O", "O", "Zn", "Zn", "Zn", "Zn", "O", "O", "O", "O", "Zn", "Zn", "Zn", "Zn", "O", "O", "O", "O", "Zn", "Zn", "Zn", "Zn", "O", "O", "O", "O", "Zn", "Zn", "Zn", "Zn", "O", "O", "O", "O", "Zn", "Zn", "Zn", "Zn", "O", "O", "O", "O", "Zn", "Zn", "Zn", "Zn", "O", "O", "O", "O", "Zn", "Zn", "Zn", "Zn", "O", "O", "O", "O", "Zn", "Zn", "Zn", "Zn", "Pb", "Pb", "Pb", "Pb", "Pb", "Pb", "Pb", "Pb", "Pb", "Pb", "Pb", "Pb"], "cartesian_positions_angstrom": [[5.034, 1.813, -16.448], [1.744, 3.842, -16.44], [1.72, -0.022, -16.44], [-1.621, 2.815, -13.129], [1.62, 2.77, -13.131], [-3.246, 5.6, -13.159], [0.017, 5.598, -13.137], [3.238, 5.612, -10.772], [1.619, 2.808, -10.761], [-0.0, 5.612, -10.765], [4.858, 2.808, -10.758], [-0.001, 1.868, -10.118], [3.238, 1.87, -10.116], [-1.622, 4.679, -10.116], [1.621, 4.677, -10.116], [0.001, 1.871, -8.153], [3.239, 1.871, -8.152], [-1.619, 4.676, -8.152], [1.62, 4.677, -8.152], [-1.619, 2.806, -7.508], [0.0, 5.61, -7.506], [1.619, 2.806, -7.507], [-3.238, 5.611, -7.506], [-0.0, 0.002, -5.538], [4.858, 2.807, -5.539], [-0.0, 5.612, -5.538], [1.619, 2.807, -5.539], [1.619, 4.676, -4.9], [3.238, 1.871, -4.901], [-1.62, 4.675, -4.9], [-0.001, 1.871, -4.9], [1.619, 4.675, -2.929], [3.239, 1.87, -2.929], [-1.619, 4.675, -2.929], [0.0, 1.87, -2.929], [0.0, 0.0, -2.296], [4.858, 2.805, -2.296], [0.0, 5.61, -2.296], [1.619, 2.805, -2.296], [0.0, 0.0, -0.316], [4.858, 2.805, -0.316], [0.0, 5.61, -0.316], [1.619, 2.805, -0.316], [1.619, 4.675, 0.316], [3.239, 1.87, 0.316], [-1.619, 4.675, 0.316], [0.0, 1.87, 0.316], [1.619, 4.675, 2.296], [3.239, 1.87, 2.296], [-1.619, 4.675, 2.296], [0.0, 1.87, 2.296], [0.0, 0.0, 2.929], [4.858, 2.805, 2.929], [0.0, 5.61, 2.929], [1.619, 2.805, 2.929], [-0.001, 0.001, 4.922], [4.859, 2.805, 4.92], [-0.002, 5.61, 4.92], [1.62, 2.809, 4.92], [1.617, 4.677, 5.517], [3.238, 1.87, 5.514], [-1.62, 4.673, 5.515], [0.001, 1.871, 5.514], [3.238, 1.871, 7.517], [-1.622, 4.669, 7.519], [0.007, 1.873, 7.517], [1.614, 4.682, 7.521], [-0.0, 0.002, 8.093], [1.624, 2.811, 8.103], [3.23, 0.003, 8.104], [4.86, 2.798, 8.103], [-0.002, 0.006, 10.1], [1.632, 2.826, 10.114], [4.864, 2.786, 10.114], [3.212, 0.008, 10.114], [1.615, 4.69, 10.725], [0.006, 1.869, 10.737], [-1.634, 4.67, 10.729], [3.236, 1.873, 10.783], [4.374, 0.264, 13.339], [1.268, 1.768, 13.349], [4.128, 3.705, 13.354], [2.21, -0.052, 15.94], [-1.0, 1.963, 15.943], [2.091, 3.812, 15.947], [0.015, 3.751, 18.772], [0.046, 0.03, 18.723], [3.257, 1.912, 18.611], [4.324, 0.063, 21.404], [1.149, 1.915, 21.443], [-2.148, 3.73, 21.441]]}, "structure_relaxed_in_r2scan": {"lattice_angstrom": [[6.478, 0.0, 0.0], [-3.239, 5.61, 0.0], [0.401, 0.04, 40.38]], "species": ["Pb", "Pb", "Pb", "Pb", "Pb", "Pb", "Pb", "O", "O", "O", "O", "Zn", "Zn", "Zn", "Zn", "O", "O", "O", "O", "Zn", "Zn", "Zn", "Zn", "O", "O", "O", "O", "Zn", "Zn", "Zn", "Zn", "O", "O", "O", "O", "Zn", "Zn", "Zn", "Zn", "O", "O", "O", "O", "Zn", "Zn", "Zn", "Zn", "O", "O", "O", "O", "Zn", "Zn", "Zn", "Zn", "O", "O", "O", "O", "Zn", "Zn", "Zn", "Zn", "O", "O", "O", "O", "Zn", "Zn", "Zn", "Zn", "O", "O", "O", "O", "Zn", "Zn", "Zn", "Zn", "Pb", "Pb", "Pb", "Pb", "Pb", "Pb", "Pb", "Pb", "Pb", "Pb", "Pb", "Pb"], "cartesian_positions_angstrom": [[4.958, 1.58, -16.421], [2.071, 3.975, -16.296], [1.625, -0.027, -16.37], [-1.646, 2.966, -13.243], [1.611, 2.708, -13.05], [-3.265, 5.746, -13.127], [0.037, 5.54, -13.078], [3.232, 5.624, -10.74], [1.616, 2.792, -10.71], [-0.001, 5.6, -10.731], [4.849, 2.811, -10.791], [-0.032, 1.882, -10.104], [3.258, 1.87, -10.116], [-1.636, 4.666, -10.119], [1.627, 4.672, -10.103], [-0.008, 1.874, -8.127], [3.242, 1.868, -8.137], [-1.623, 4.674, -8.138], [1.62, 4.673, -8.129], [-1.624, 2.808, -7.503], [-0.002, 5.607, -7.514], [1.62, 2.8, -7.514], [-3.239, 5.612, -7.51], [-0.002, 0.001, -5.53], [4.855, 2.807, -5.525], [-0.002, 5.61, -5.532], [1.618, 2.805, -5.532], [1.616, 4.675, -4.91], [3.235, 1.87, -4.908], [-1.622, 4.678, -4.908], [-0.002, 1.872, -4.909], [1.619, 4.675, -2.929], [3.239, 1.87, -2.929], [-1.619, 4.675, -2.929], [0.0, 1.87, -2.929], [0.0, 0.0, -2.296], [4.858, 2.805, -2.296], [0.0, 5.61, -2.296], [1.619, 2.805, -2.296], [0.0, 0.0, -0.316], [4.858, 2.805, -0.316], [0.0, 5.61, -0.316], [1.619, 2.805, -0.316], [1.619, 4.675, 0.316], [3.239, 1.87, 0.316], [-1.619, 4.675, 0.316], [0.0, 1.87, 0.316], [1.619, 4.675, 2.296], [3.239, 1.87, 2.296], [-1.619, 4.675, 2.296], [0.0, 1.87, 2.296], [0.0, 0.0, 2.929], [4.858, 2.805, 2.929], [0.0, 5.61, 2.929], [1.619, 2.805, 2.929], [0.0, -0.006, 4.911], [4.857, 2.799, 4.911], [-0.005, 5.604, 4.908], [1.62, 2.802, 4.907], [1.615, 4.672, 5.527], [3.235, 1.863, 5.529], [-1.621, 4.668, 5.538], [0.002, 1.866, 5.526], [3.235, 1.852, 7.51], [-1.618, 4.656, 7.525], [0.015, 1.86, 7.507], [1.613, 4.668, 7.508], [-0.006, -0.01, 8.12], [1.628, 2.803, 8.143], [3.241, -0.01, 8.148], [4.862, 2.774, 8.117], [-0.007, -0.012, 10.108], [1.635, 2.818, 10.127], [4.867, 2.743, 10.106], [3.222, -0.019, 10.145], [1.626, 4.667, 10.842], [0.016, 1.851, 10.758], [-1.636, 4.634, 10.665], [3.229, 1.852, 10.835], [4.501, 0.403, 13.393], [1.224, 1.934, 13.377], [4.017, 3.607, 13.266], [2.029, -0.158, 15.851], [-0.873, 2.25, 15.84], [2.091, 3.985, 15.869], [0.02, 3.862, 18.738], [0.103, 0.249, 18.712], [3.256, 1.755, 18.754], [4.162, -0.172, 21.521], [1.257, 2.199, 21.508], [-2.082, 3.613, 21.503]]}}], "notes_on_the_results": {"notes": ["at electron barriers under 0.37 eV the Fermi level is inside r²SCAN's own conduction band, whose electrons may hold the barrier up"]}, "run_times": ["structure search with the learned potential PET-MAD (91 atoms): 231 s on 16 vCPUs (Intel Xeon).", "r²SCAN relaxation in our DFT code (91 atoms): 86 s on 16 vCPUs (AMD EPYC).", "r²SCAN single point in our DFT code (91 atoms): 453 s on 16 vCPUs (AMD EPYC)."]}